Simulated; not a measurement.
{"formula": "Cd4Te3S", "space_group": "Pmm2", "property": "point defect", "of": {"defect": "Cd vacancy", "site": ["Cd", "1b", 0, 0.5, 0.0561]}, "method": {"name": "r²SCAN+rVV10 supercell at one k-point, searched from several starting structures in PBEsol, corrected for its size, and set against HSE06's band edges", "program": "VASP 6.6.1, with our DFT code for the band edges and the permittivity, and pydefect 0.10.1 for the correction", "known_error": "This sort of defect wasn't checked systematically, but donors' levels deeper than 0.1 eV were 0.4 eV from measured ones on average, and anion vacancies' 0.6 eV, and localised holes were up to 0.8 eV too deep; formation energies were 0.5 eV off for Schottky and Frenkel pairs, nearly all in halides, and a like calculation of neutral oxygen vacancies was 0.8 eV off."}, "notes": ["Charges from +4 to −2 were calculated, in a supercell of 48 atoms whose images lie 11.0 Å apart. There, at one mean-value k-point, away from Γ, VASP relaxed 29 defect structures with PBEsol, and then, with r²SCAN+rVV10, the best at each charge that the defect held. A relaxation stops, often at its first step in the second functional, once it is predicted to gain under 4 meV more in the first or 8 meV in the second, and that gain is counted. One that runs out of steps may have up to 50 meV left. The size correction (after Kumagai and Oba) uses a static permittivity of 10.3 to 10.6 by axis. Of three sites it is on the one that is lowest at a charge of −2, by 0.06 and 0.11 eV in PBEsol. Its other charges were started only there, and on another site its levels may differ.", "At a charge of 0 or above, the vacancy's holes can bond the anions around it in many ways. So further starting structures brought those anions together, or moved one towards the empty site. The most promising new structures, if any, were also relaxed in r²SCAN+rVV10, and count where it finds them clearly lower. A still lower one isn't ruled out.", "The remaining notes are on the crystal's structure and ground state.", "Without spin–orbit coupling, a narrow gap in r²SCAN+rVV10 of a compound of Sb, Te, Hg or Tl can be too wide as well as too narrow.", "With spin–orbit coupling a gap in r²SCAN+rVV10 is usually too narrow, so it needn't be nearer the real one than the gap without."], "caution": "Some of these results are doubtful; see the notes after them.", "structure": {"cell": {"a": 4.493, "b": 9.017, "c": 6.305}, "sites": [["Cd", "1a", 0, 0, 0], ["Cd", "1b", 0, 0.5, 0.0561], ["Cd", "2h", 0.5, 0.2697, 0.4989], ["Te", "1c", 0.5, 0, 0.2673], ["Te", "2g", 0, 0.2628, 0.7653], ["S", "1d", 0.5, 0.5, 0.2623]], "relaxed_in": "r²SCAN+rVV10", "starting_structure": "a calculated one, made by putting other elements into a structure from the Materials Project or the Crystallography Open Database and relaxing it with the learned potential PET-OMat"}, "values": {"host_band_gap_eV": 1.35, "stable_charges": [0, -1, -2], "transition_levels": [{"charges": "0/-1", "above_valence_band_eV": null, "below_conduction_band_eV": null}, {"charges": "-1/-2", "above_valence_band_eV": 0.64, "below_conduction_band_eV": 0.71, "kind": "hole localised at the defect"}], "formation_energy_with_fermi_level_at_valence_band_top_eV": {"+3": 2.72, "+2": 2.0, "+1": 2.59, "0": 1.82, "-1": 2.05, "-2": 2.69}, "formation_energy_with_fermi_level_in_mid_gap_eV": 1.34, "growth_for_these_energies": {"favours_the_defect": "most", "chemical_potentials_from_elements_at_0_K_eV": {"Cd": -1.03}, "in_equilibrium_with": ["the phases into which the crystal would decompose, in its place", "elemental Te", "solid CdTe from the Materials Project"]}, "opposite_growth": {"chemical_potentials_from_elements_at_0_K_eV": {"Cd": 0.0}, "in_equilibrium_with": ["the phases into which the crystal would decompose, in its place", "elemental Cd"], "adds_to_formation_energy_eV": 1.03}, "unpaired_electrons": {"0": 0, "-1": 1, "-2": 0}}, "ground_state": {"method": "r²SCAN+rVV10", "program": "our DFT code", "energy_above_hull_meV_per_atom": 21, "magnetic_order": "none"}, "notes_on_the_results": {"notes": ["Aligned by the mean electrostatic potential, HSE06's valence-band top lies 0.23 eV below r²SCAN+rVV10's, and its conduction-band bottom 0.21 eV above r²SCAN+rVV10's, whose gap is 0.91 eV with the supercell's settings. These values leave out spin–orbit coupling, which narrows the ground state's gap by 0.18 eV. Unless it is said below, a deep level stays put while those edges move, so its depth changes by that edge's shift.", "The level (0/−1) isn't settled, since if the localised hole comes out too deep, it comes out too near the valence band. The crossing (0/−2) doesn't depend on that, and lies 0.44 eV above the valence-band top. At the level (−1/−2) the hole is localised on a pair of Te that were 3.71 Å apart. Its energy is taken from the orbital that it empties, in the distorted cell with that orbital filled, since r²SCAN would spread it out, and moves with the valence-band top from r²SCAN to HSE06. In our tests holes that spread this far over their neighbours came out 0.2 to 0.3 eV too deep in a cell of the usual size. No positive state was found to be stable in the gap (though the crossing (+2/0) lies only 0.09 eV inside the valence band).", "At a charge of −2, its 2 nearest S (at first 2.60 Å away) move by under 0.05 Å on average, and its 2 nearest Te (at first 2.82 Å away) move about 0.3 Å inwards. At a charge of 0, its 2 nearest S (at first 2.60 Å away) move about 0.05 Å inwards, and its 2 nearest Te (at first 2.82 Å away) move about 0.55 Å inwards, and two Te have formed a bond of 2.82 Å. At a charge of −1 the defect has the localised hole. It is shared by two Te, which close from 3.71 to 3.50 Å and hold 32% and 26% of its orbital.", "At a charge of +2 it or the atoms near it can rearrange, but the best such structure that was found misses being stable by 0.18 eV where it comes nearest: one Te atom nearby moves 3.3 Å, into the empty site, and then has 2 S at 2.70 Å and 1 Te at 2.85 Å.", "These energies put the crystal 21 meV per atom above its competing phases of other formulas, which is within the functional's error, so it is taken as level with them, which narrows the chemical potentials' range or fixes them.", "The following capture's numbers are only for information, and aren't settled, since the carrier is loosely trapped, and in GaN such a one's emission came out 0.8 eV too low. At a charge of −1 the defect can capture an electron from the conduction-band bottom, which frees 0.71 eV. The atoms then move, by 4.2 amu^½ Å in mass-weighted distance, and give 0.28 eV to phonons, so the emission peaks at 0.43 eV. Of that relaxation, 0.07 eV is the correction for the cell's size, mostly for the ions' polarisation beyond it. The motion and its forces are only those within the cell. By the forces that set off that motion, the phonons' mean energy is 15 meV, and so the Huang–Rhys factor is 18. That makes the band 0.15 eV wide at half its height in the cold, and 0.29 eV at 300 K. The two states' parabolas cross 0.16 eV up, which is the classical barrier to capture without light. Any error in HSE06's gap passes into these energies.", "These numbers aren't settled, and are only for information. Counted from the valence-band top, the runs put the level (0/−1) at 0.23 eV.", "With the Fermi level at the valence-band top, the formation energy is 3.54 eV at a charge of +4. By these runs that charge is never stable, and in a larger cell the defect may not keep it.", "With the Fermi level less than 0.01 eV below the conduction-band bottom its energy is below zero, so it would form until it had pushed the Fermi level back.", "The charge −1 is stable by only 0.21 eV, which is within this method's error, so it may not be stable at all. Only the nearest neighbours are listed, so longer bonds may be left out.", "The remaining notes are on the crystal's structure and ground state.", "Another structure of this formula, one from Alexandria in space group Pmn2_1, lies 7 meV per atom below the crystal."]}, "run_times": {"this_property": ["Our DFT code, r²SCAN single point, 2 runs (8 atoms): 12 s (140 k-points) and 21 s (36 k-points) on 4 vCPUs (AMD EPYC).", "Our DFT code, r²SCAN single point with band energies, 4 runs (8 atoms): from 11 s (96 k-points, bands at 4 k-points) to 65 s (96 k-points, bands at 108 k-points) on 4 vCPUs, summing to 2.3 min.", "Our DFT code, HSE06 single point (8 atoms, 72 k-points): 81 s on 16 vCPUs (AMD EPYC).", "Our DFT code, r²SCAN DFPT Γ-point phonons, permittivity and Born charges with their ground state (8 atoms, 96 k-points, 350-point k-mesh for the density and further k-points of its own for the field's response): 9.9 min on 4 vCPUs (Intel Xeon Platinum 8488C).", "pydefect, finite-size charge corrections, 34 runs: 2 to 4 s each on 4 vCPUs, summing to 77 s.", "Its runs, timed or not, include those on the perfect crystal, and any on an element, but not those behind its hull of competing phases."]}}